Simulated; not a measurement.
{"formula": "Sr2Pd3Sb2", "space_group": "P2_1/c", "property": "electric field gradients and quadrupole couplings", "method": {"name": "r²SCAN+rVV10", "program": "our DFT code", "known_error": "In our tests on 74 crystals, 83 quadrupole couplings of various elements lay typically 10% from the measured ones, and within 25% four times in five, though small ones can be far off."}, "notes": ["The gradients are for atoms at rest. Vzz is the tensor's principal value of largest size. A coupling is the size of eQVzz/h, for the isotope's tabulated quadrupole moment Q (Stone, IAEA, INDC(NDS)-0833, 2021). A site's number counts its element's sites in the structure's order.", "Spin–orbit coupling is left out, which can move the gradients at and beside Sb. In our tests it moved some heavy elements' by next to nothing, and Bi's in Bi₂Se₃ by over half."], "caution": "Some of these results are doubtful; see the notes after them.", "values": {"sites": {"Sr": {"Vzz_1e21_V_per_m2": -2.92, "asymmetry": 0.98, "isotope": "87Sr", "quadrupole_coupling_size_MHz": 21.5, "highest_NQR_line_MHz": 3.29}, "Pd1": {"Vzz_1e21_V_per_m2": -13.6, "asymmetry": 0.76, "isotope": "105Pd", "quadrupole_coupling_size_MHz": 218, "highest_NQR_line_MHz": 59.9}, "Pd2": {"Vzz_1e21_V_per_m2": 8.96, "asymmetry": 0.5, "isotope": "105Pd", "quadrupole_coupling_size_MHz": 143, "highest_NQR_line_MHz": 41.1}, "Sb": {"Vzz_1e21_V_per_m2": 23.6, "asymmetry": 0.3, "Vzz_axis": "along c", "isotope": "121Sb", "quadrupole_coupling_size_MHz": 310, "highest_NQR_line_MHz": 91.3}}}, "structure": {"cell": {"a": 6.446, "b": 8.347, "c": 7.637, "beta": 121.11}, "sites": [["Sr", "4e", 0.1879, 0.1439, 0.4276], ["Pd", "2a", 0, 0, 0], ["Pd", "4e", 0.4898, 0.5706, 0.3352], ["Sb", "4e", 0.3044, 0.7207, 0.5419]], "relaxed_in": "r²SCAN+rVV10", "starting_structure": "a calculated one from the Alexandria database"}, "ground_state": {"method": "r²SCAN+rVV10", "program": "our DFT code", "energy_above_hull_meV_per_atom": 98, "magnetic_order": "none"}, "notes_on_the_results": {"notes": ["By Löwdin's projections, Sb's p orbital along the axis of Vzz holds 1.05 electrons, and the two across it 1.30 each on average. These counts move charge from anions to cations, so they compare only between sites with like neighbours, and to about 0.03 electron. In our tests such counts followed large changes of a gradient, but not always those of about 10%.", "The gradient at Pd1 and Pd2 is what is left of large parts that cancel. In our repeats of gradients over 0.3 × 10²¹ V/m² that passed our other checks, our DFT code's and VASP's sizes differed by over a quarter at 3 of 36 sites of Pd and 12 of 55 of Pt.", "At Sr, Pd1 and Pd2, a coarser mesh of k-points may change the gradient by up to a quarter, or by 0.04 × 10²¹ V/m² where it is small.", "Where the asymmetry is near 1, Vzz's sign and axis say little."]}, "run_times": {"this_property": ["Our DFT code, r²SCAN+rVV10 single point with electric field gradients, 2 runs (14 atoms): 29 s (252 k-points) and 44 s (540 k-points) on 16 vCPUs (Intel Xeon).", "Our DFT code, r²SCAN+rVV10 single point (14 atoms, 252 k-points): 35 s on 16 vCPUs (Intel Xeon).", "Together these used 29 vCPU-minutes."]}}